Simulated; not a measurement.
{"formula": "Ni2MnTe3", "space_group": "P2_1/m", "property": "Bader charges", "method": {"name": "r²SCAN+rVV10, with Bader's analysis of the density", "program": "our DFT code", "known_error": "In our tests on over 100 crystals, our DFT code's and VASP's mean charges of an element differed by 0.01 e in the median, and by about 0.3 e at most, in perchlorates, where our DFT code's match a calculation with all the electrons."}, "notes": ["Sites are numbered by element in the order of the structure's list, and are given only where an element's atoms differ by 0.05 e or more.", "A Bader charge is not an oxidation state: in a salt it's usually smaller, and in an alloy it also counts how the atoms share the space.", "Our own script averages the atoms' charges, and gives any maximum of the density on a bond between two like atoms of a non-metal or metalloid to those atoms.", "Electrons between the atoms, as in an electride, count as an atom's unless the density has a maximum there.", "The values leave out spin–orbit coupling.", "The remaining notes are on the crystal's structure and ground state.", "r²SCAN+rVV10 can give a metal moments that are too large, or that the real one lacks, and can choose the wrong order."], "caution": "The crystal's structure or ground state is in some doubt; see the notes after the results.", "structure": {"cell": {"a": 7.312, "b": 3.778, "c": 9.917, "beta": 105.44}, "sites": [["Ni", "2e", 0.0424, 0.25, 0.4264], ["Ni", "2e", 0.5994, 0.25, 0.0917], ["Mn", "2e", 0.203, 0.25, 0.7026], ["Te", "2e", 0.5765, 0.25, 0.8357], ["Te", "2e", 0.7296, 0.25, 0.5002], ["Te", "2e", 0.9558, 0.25, 0.1647]], "relaxed_in": "r²SCAN+rVV10", "starting_structure": "a calculated one from the Open Quantum Materials Database"}, "values": {"mean_charges_e": {"Ni": -0.04, "Mn": 0.85, "Te": -0.26}, "charges_of_unlike_sites_e": {"Ni1": -0.12, "Ni2": 0.04, "Te1": -0.22, "Te2": -0.23, "Te3": -0.32}, "mean_basin_volumes_Å3": {"Ni": 13.0, "Mn": 12.0, "Te": 31.3}}, "ground_state": {"method": "r²SCAN+rVV10", "program": "our DFT code", "energy_above_hull_meV_per_atom": 49, "magnetic_order": "ferrimagnetic", "kind_of_order_is_decided_in_this_method": false}, "notes_on_the_results": {"notes": ["The remaining notes are on the crystal's structure and ground state.", "The magnetic order is undecided, since the lowest states are too close to rank with confidence."]}, "run_times": {"this_property": ["Our DFT code, r²SCAN+rVV10 single point with Bader charges (12 atoms, 336 k-points, spin-polarised): 3.5 min on 16 vCPUs (Intel Xeon)."]}}